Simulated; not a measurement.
{"formula": "Te4O9", "space_group": "R-3", "property": "pair of antisites", "of": {"defect": "O and Te on each other's sites", "charge": 0}, "method": {"name": "r²SCAN+rVV10 supercell, relaxed in a fixed cell", "program": "dft", "known_error": "It wasn't checked against measurement; in seven tests a larger cell changed it by up to 0.34 eV, and may change it by more where the two atoms aren't neighbours or leave their sites."}, "notes": ["Only the neutral defect was calculated, though in a crystal with a gap a charged one may cost less.", "An element's sites are numbered in the order in which the structure lists them.", "The values leave out spin–orbit coupling.", "The remaining notes are on the crystal's structure and ground state.", "The gap in r²SCAN+rVV10 is typically 20 to 30% too narrow, by our tests."], "structure": {"cell": {"a": 9.327, "c": 14.463}, "sites": [["Te", "6c", 0, 0, 0.1817], ["Te", "18f", 0.0214, 0.2847, 0.5808], ["O", "18f", 0.0187, 0.1736, 0.2593], ["O", "18f", 0.0303, 0.7713, 0.5461], ["O", "18f", 0.0328, 0.1795, 0.9004]], "relaxed_in": "r²SCAN+rVV10", "starting_structure": "a measured one from the Crystallography Open Database"}, "values": {"energy_to_exchange_two_nearby_atoms_eV": null}, "ground_state": {"method": "r²SCAN+rVV10", "program": "dft", "energy_above_hull_meV_per_atom": 0, "magnetic_order": "none"}, "notes_on_the_results": {"notes": ["Its energy isn't settled. A pair that lies 0.17 eV above the cheapest fails a check. It moves atoms over 5.1 Å away by up to 0.7 Å, so the whole supercell is changing its structure. In a supercell of 104 atoms that repeats every 11.8 Å, the calculation gave 7.81 eV for the exchange of O3–Te1 (4.35 Å). A lone swap's energy in this crystal may be very different, so nothing here counts as a value. A learned potential (PET-OMat) gave DFT its first guess."]}, "run_times": {"this_property": ["The learned potential PET-OMat, relaxations of a supercell with an antisite pair, 2 runs (104 atoms): 2.4 min (8 defect positions) and 7.5 min (11 defect positions) on 16 vCPUs.", "r²SCAN+rVV10 relaxation in a fixed cell, 9 runs (104 atoms, 4 k-points): from 4.7 min (7 steps) to 28 min (29 steps) on 16 vCPUs (AMD EPYC), summing to 2.4 h.", "r²SCAN+rVV10 single point, 17 runs: from 6 s (26 atoms, 108 k-points) to 7.5 min (104 atoms, 3×3×3 k-mesh) on 16 vCPUs, summing to 69 min.", "r²SCAN+rVV10 single point (26 atoms, 16 k-points): 10 s on 4 vCPUs (AMD EPYC).", "Together these used 59 vCPU-hours.", "Its runs, timed or not, include those on the perfect crystal."]}}